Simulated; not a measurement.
{"material": "amorphous SiO₂/largely crystalline HfO₂ with an oxide layer of 75% B and 25% In", "family": "dipole layers between amorphous silica and largely crystalline hafnia", "design": {"dopant": "B", "codopant": "In", "share": 25}, "added_cations_1e14_per_cm2": {"B": 5.44, "In": 1.81}, "method": "Learned potentials made this structure. NEP89 quenched the two films, and PET-MAD relaxed them, and then, with every mass set to 25 u, melted the middle of the stack at 5000 K, held it at 3200 K for 4.5 ps, cooled it to 1400 K in 9 ps and then to 100 K, and relaxed it. r²SCAN at 500 eV (PAW, Γ point, dipole correction) then relaxed it for up to 12 steps, towards 0.12 eV/Å. Atoms tagged 0 stayed where the potentials put them, and those tagged 2 moved as one body. The undoped stacks' and crystalline oxides' values were calculated beforehand in the DFT code, with the same PAW files. A threshold shift is the vacuum step of a blank, which is the same stack with a layer of HfO₂, less this stack's.", "check_against_measurements": "This method missed its check: for six elements, differences between mean shifts were 0.32 V off, where 0.25 was allowed and predicting no change gives 0.44. That supports a large change's direction, and not its size. The other quantities are unchecked. No measured shift was compared for B. No measured shift was compared for In.", "limits": "There is no silicon channel, gate metal or fixed charge, and the layer was put at the interface by hand. The potentials have no explicit long-range electrostatics. PET-MAD's energies favour large dipoles more than r²SCAN's do, so it probably exaggerates differences between layers. The slab's free faces can set its gap. The melt's height is fixed by an assumed volume for each oxide, which the added thickness mostly repeats.", "note": "This is one small glass. Its step scatters from glass to glass by 0.6 to 1.2 V, depending on the layer, so only the mean of many is a prediction. A state's shares are as the DFT code divides it among the atoms, and another division would give other shares.", "zero_of_the_shifts": "The blank only adds HfO₂ to HfO₂, which should shift nothing, yet its vacuum step lies 0.26 ± 0.05 V from that of the stack with no layer, for an unknown cause. So the zero of these shifts is unsure by about that much, and those from the blank were mostly more negative than the measured ones. This layer's mean shift is negative from the blank and positive from the stack with no layer, so the calculation doesn't show which way it moves a threshold.", "threshold_shift_of_all_cells_V": {"mean": -0.153, "standard_error": 0.076, "cells": 126, "mean_from_the_stack_with_no_layer": 0.111}, "r2SCAN": {"vacuum_step_hafnia_less_silica_eV": -0.681, "slab_gap_eV": 3.745, "highest_filled_state_shares": {"O": 0.95, "Si": 0.0, "Hf": 0.05, "B": 0.0, "In": 0.0}, "lowest_empty_state_shares": {"O": 0.55, "Si": 0.02, "Hf": 0.04, "B": 0.04, "In": 0.36}, "threshold_shift_V": -0.715, "largest_force_left_eV_per_angstrom": 0.055, "dopants": {"B": {"effective_coordination_number": 2.97, "oxygen_bond_angstrom": 1.37, "share_of_its_oxygens_on_Si": 0.5, "share_of_its_oxygens_on_Hf": 0.39}, "In": {"effective_coordination_number": 3.77, "oxygen_bond_angstrom": 2.037, "share_of_its_oxygens_on_Si": 0.12, "share_of_its_oxygens_on_Hf": 0.75}}, "Si_O_Si_bridges": 42, "oxygens_on_one_Si": 12, "O_O_bonds": 0}, "structure_from_the_learned_potentials": {"cell_angstrom": [10.5, 10.5, 29.0], "elements": "O O Si O Si O O O O O Si Si O O O O O O O Si O O Si O O O O O Si O O O O Si O Si O Si O O Si O O O Si O O O Si O Si Si Si Si Si O O O O O O O O O Si Si Si Si O Si O Si O O O Hf O O O O O O O Hf Hf O O O O O Hf Hf O O O O O O Hf Hf O O Hf O Hf O O Hf Hf O Hf Hf O O Hf O Hf O O Hf O O O O O O Hf O Hf O O Hf O O O Hf O Hf Hf O O Hf Hf O O O O B B In O O B O B O O O O O O B B In", "tags": "11101100100001111100010011001010101110101001101101000000001100000111111121221212111222211121221111211111122112211222122221212222112211121122211211111111111111111111", "positions_angstrom": [[1.702, 4.196, 12.226], [10.325, 4.692, 9.744], [1.279, 0.662, 9.374], [2.556, 7.418, 8.811], [10.112, 10.222, 14.456], [7.46, 0.892, 16.502], [2.048, 0.667, 7.984], [3.734, 3.728, 6.05], [1.308, 9.626, 9.928], [0.396, 8.59, 7.766], [4.088, 7.032, 8.461], [5.14, 9.681, 6.932], [4.251, 5.845, 7.373], [0.702, 0.156, 13.356], [4.592, 0.37, 11.138], [7.879, 4.072, 12.444], [0.249, 7.29, 10.011], [0.206, 6.001, 12.23], [7.866, 5.01, 7.662], [4.957, 4.532, 6.735], [5.914, 10.472, 8.133], [8.213, 0.003, 9.44], [1.022, 4.642, 8.624], [4.654, 8.32, 7.671], [8.781, 2.119, 10.975], [6.338, 9.028, 10.316], [7.579, 8.41, 7.962], [7.849, 2.363, 8.401], [9.036, 0.743, 16.951], [9.134, 9.117, 5.89], [9.88, 0.916, 15.574], [1.551, 3.405, 7.712], [6.984, 4.27, 10.021], [1.189, 8.236, 9.115], [8.672, 9.946, 13.731], [10.095, 6.014, 10.71], [4.643, 8.194, 11.942], [7.139, 3.821, 8.481], [3.622, 5.73, 11.722], [9.204, 5.132, 5.518], [2.91, 4.374, 11.154], [6.347, 9.361, 5.856], [3.873, 10.435, 6.259], [2.341, 4.743, 9.658], [5.476, 9.564, 11.586], [7.524, 7.031, 5.775], [6.184, 5.994, 11.954], [9.901, 2.725, 13.376], [2.306, 0.413, 6.4], [2.161, 1.488, 10.416], [7.704, 5.474, 6.113], [7.001, 9.549, 8.956], [0.225, 5.644, 5.906], [2.143, 3.384, 6.17], [7.676, 8.526, 6.337], [5.615, 3.677, 7.952], [6.231, 4.824, 5.706], [2.024, 1.841, 5.667], [4.965, 6.683, 9.743], [10.348, 1.362, 9.099], [0.423, 7.21, 5.45], [0.58, 5.734, 7.5], [1.295, 9.807, 5.735], [1.266, 4.502, 5.342], [0.193, 8.676, 6.175], [4.862, 6.695, 11.358], [7.377, 5.118, 11.324], [8.78, 1.505, 9.478], [8.52, 6.189, 10.917], [8.553, 2.605, 12.505], [3.876, 3.054, 11.296], [3.415, 1.479, 11.443], [9.162, 6.841, 21.824], [5.185, 7.01, 17.198], [7.412, 9.593, 23.597], [5.664, 8.304, 23.218], [3.925, 0.334, 19.964], [2.166, 4.321, 21.634], [4.147, 8.313, 19.414], [3.916, 1.911, 23.656], [3.886, 4.308, 15.155], [1.469, 2.593, 14.644], [7.325, 5.603, 19.998], [9.168, 3.062, 23.222], [0.413, 0.477, 22.123], [5.67, 4.312, 21.637], [0.418, 1.911, 23.651], [8.96, 4.367, 17.975], [10.003, 8.13, 19.154], [7.405, 2.895, 19.764], [9.162, 8.305, 23.216], [9.135, 9.916, 19.495], [3.909, 9.595, 23.592], [7.413, 7.153, 23.644], [2.562, 2.713, 17.392], [0.498, 0.018, 20.04], [3.833, 5.518, 19.828], [0.197, 8.873, 15.186], [7.414, 5.722, 22.118], [3.793, 1.277, 18.087], [9.973, 6.642, 16.974], [2.392, 10.406, 17.821], [5.906, 9.307, 19.562], [7.352, 0.219, 20.066], [2.322, 9.526, 19.602], [3.911, 7.155, 23.644], [3.914, 4.35, 23.589], [3.413, 6.815, 18.154], [0.482, 8.257, 17.243], [0.409, 9.596, 23.588], [3.912, 5.724, 22.118], [8.844, 6.525, 18.941], [10.351, 5.442, 19.884], [7.418, 1.909, 23.658], [3.914, 0.477, 22.13], [0.415, 4.352, 23.585], [2.154, 4.012, 15.894], [5.668, 9.563, 21.639], [2.164, 6.843, 21.82], [5.668, 3.059, 23.224], [2.166, 1.591, 21.835], [6.493, 9.91, 12.802], [5.663, 6.837, 21.827], [5.821, 4.763, 17.629], [2.161, 9.567, 21.634], [9.166, 4.316, 21.634], [2.167, 3.063, 23.22], [5.667, 1.588, 21.842], [2.417, 3.944, 19.316], [7.516, 8.246, 19.312], [9.164, 1.592, 21.838], [7.415, 0.474, 22.131], [2.224, 5.167, 17.702], [7.48, 4.14, 15.205], [4.197, 2.897, 19.354], [2.163, 8.307, 23.213], [1.785, 7.805, 18.801], [5.942, 4.071, 19.599], [0.413, 5.726, 22.112], [7.418, 4.349, 23.592], [9.158, 9.566, 21.637], [9.421, 3.412, 19.655], [8.865, 5.047, 16.193], [0.414, 7.156, 23.64], [2.701, 9.324, 13.488], [10.412, 4.093, 15.328], [1.671, 5.742, 14.075], [0.227, 3.041, 14.42], [6.168, 6.113, 17.322], [1.935, 7.752, 14.433], [7.557, 1.496, 13.161], [9.298, 1.492, 18.343], [1.207, 5.309, 12.857], [2.838, 1.078, 12.882], [7.586, 0.12, 13.226], [9.369, 9.701, 17.393], [5.62, 10.474, 17.845], [5.27, 1.822, 16.606], [0.814, 2.886, 19.685], [2.311, 7.593, 16.427], [7.49, 6.403, 17.139], [6.206, 0.862, 16.974], [2.075, 0.001, 13.266], [5.653, 3.687, 15.722]]}, "structure_after_r2SCAN": {"cell_angstrom": [10.5, 10.5, 29.0], "elements": "O O Si O Si O O O O O Si Si O O O O O O O Si O O Si O O O O O Si O O O O Si O Si O Si O O Si O O O Si O O O Si O Si Si Si Si Si O O O O O O O O O Si Si Si Si O Si O Si O O O Hf O O O O O O O Hf Hf O O O O O Hf Hf O O O O O O Hf Hf O O Hf O Hf O O Hf Hf O Hf Hf O O Hf O Hf O O Hf O O O O O O Hf O Hf O O Hf O O O Hf O Hf Hf O O Hf Hf O O O O B B In O O B O B O O O O O O B B In", "tags": "11101100100001111100010011001010101110101001101101000000001100000111111121221212111222211121221111211111122112211222122221212222112211121122211211111111111111111111", "positions_angstrom": [[1.586, 4.168, 12.277], [10.28, 4.685, 9.696], [1.243, 0.656, 9.358], [2.556, 7.418, 8.811], [9.803, 10.158, 14.51], [6.875, 0.62, 16.486], [2.048, 0.667, 7.984], [3.734, 3.728, 6.05], [1.304, 9.625, 9.924], [0.396, 8.59, 7.766], [4.088, 7.032, 8.461], [5.14, 9.681, 6.932], [4.251, 5.845, 7.373], [0.502, 0.096, 13.529], [4.396, 0.316, 11.13], [7.822, 4.092, 12.422], [0.233, 7.28, 9.98], [0.112, 5.988, 12.169], [7.866, 5.01, 7.662], [4.957, 4.532, 6.735], [5.914, 10.472, 8.133], [8.2, -0.011, 9.465], [1.022, 4.642, 8.624], [4.654, 8.32, 7.671], [8.733, 2.136, 10.936], [6.254, 9.051, 10.291], [7.579, 8.41, 7.962], [7.849, 2.363, 8.401], [8.45, 0.501, 16.967], [9.134, 9.117, 5.89], [9.396, 0.768, 15.664], [1.551, 3.405, 7.712], [6.936, 4.266, 10.013], [1.189, 8.236, 9.115], [8.452, 9.957, 13.624], [10.034, 6.011, 10.651], [4.487, 8.158, 11.871], [7.139, 3.821, 8.481], [3.566, 5.669, 11.756], [9.204, 5.132, 5.518], [2.81, 4.325, 11.228], [6.347, 9.361, 5.856], [3.873, 10.435, 6.259], [2.294, 4.708, 9.709], [5.316, 9.527, 11.535], [7.524, 7.031, 5.775], [6.134, 6.013, 11.945], [9.647, 2.54, 13.391], [2.306, 0.413, 6.4], [2.035, 1.513, 10.438], [7.704, 5.474, 6.113], [7.001, 9.549, 8.956], [0.225, 5.644, 5.906], [2.143, 3.384, 6.17], [7.676, 8.526, 6.337], [5.615, 3.677, 7.952], [6.231, 4.824, 5.706], [2.024, 1.841, 5.667], [4.929, 6.635, 9.748], [10.311, 1.33, 9.048], [0.423, 7.21, 5.45], [0.58, 5.734, 7.5], [1.295, 9.807, 5.735], [1.266, 4.502, 5.342], [0.193, 8.676, 6.175], [4.777, 6.649, 11.359], [7.324, 5.14, 11.3], [8.76, 1.494, 9.465], [8.455, 6.201, 10.841], [8.361, 2.566, 12.45], [3.748, 2.991, 11.427], [3.245, 1.425, 11.511], [8.493, 6.554, 21.854], [4.604, 6.821, 17.398], [6.744, 9.307, 23.627], [4.996, 8.018, 23.248], [3.292, 0.097, 19.986], [1.498, 4.035, 21.664], [3.465, 8.086, 19.535], [3.248, 1.624, 23.686], [3.408, 4.244, 15.308], [1.098, 2.477, 14.758], [6.68, 5.327, 20.016], [8.5, 2.776, 23.252], [-0.255, 0.19, 22.153], [5.002, 4.026, 21.667], [-0.251, 1.624, 23.681], [8.372, 4.081, 17.94], [9.33, 7.858, 19.128], [6.735, 2.626, 19.742], [8.494, 8.019, 23.246], [8.471, 9.635, 19.51], [3.241, 9.309, 23.622], [6.745, 6.867, 23.674], [2.007, 2.552, 17.45], [-0.178, -0.26, 20.062], [3.183, 5.255, 19.903], [-0.206, 8.758, 15.216], [6.745, 5.435, 22.148], [3.202, 1.059, 18.113], [9.354, 6.406, 16.938], [1.782, 10.225, 17.836], [5.253, 9.044, 19.577], [6.688, -0.064, 20.093], [1.666, 9.343, 19.624], [3.243, 6.869, 23.674], [3.246, 4.064, 23.619], [2.789, 6.597, 18.293], [-0.135, 8.0, 17.258], [-0.259, 9.31, 23.618], [3.244, 5.438, 22.148], [8.184, 6.256, 18.938], [9.665, 5.167, 19.894], [6.75, 1.622, 23.688], [3.246, 0.19, 22.16], [-0.253, 4.065, 23.615], [1.665, 3.942, 16.007], [4.999, 9.277, 21.669], [1.496, 6.557, 21.85], [5.0, 2.773, 23.254], [1.498, 1.305, 21.865], [6.26, 9.854, 12.799], [4.995, 6.551, 21.857], [5.186, 4.527, 17.672], [1.493, 9.28, 21.664], [8.498, 4.03, 21.664], [1.498, 2.776, 23.25], [4.999, 1.302, 21.872], [1.753, 3.679, 19.38], [6.853, 7.975, 19.32], [8.496, 1.305, 21.868], [6.747, 0.188, 22.161], [1.552, 4.979, 17.832], [6.954, 3.84, 15.173], [3.549, 2.64, 19.436], [1.494, 8.021, 23.243], [1.134, 7.617, 18.846], [5.278, 3.805, 19.636], [-0.255, 5.44, 22.142], [6.75, 4.063, 23.622], [8.49, 9.28, 21.667], [8.755, 3.155, 19.666], [8.307, 4.792, 16.172], [-0.254, 6.869, 23.67], [2.491, 9.256, 13.676], [9.962, 3.976, 15.327], [1.341, 5.673, 14.146], [-0.127, 2.924, 14.472], [5.552, 5.875, 17.389], [1.604, 7.691, 14.541], [7.28, 1.468, 12.97], [8.632, 1.217, 18.388], [1.028, 5.267, 12.884], [2.627, 0.979, 12.922], [7.351, 0.105, 13.138], [8.779, 9.455, 17.376], [5.019, 10.22, 17.848], [4.692, 1.583, 16.623], [0.147, 2.615, 19.713], [1.754, 7.337, 16.521], [6.873, 6.114, 17.12], [5.617, 0.603, 16.979], [1.867, -0.074, 13.4], [5.136, 3.441, 15.782]]}, "run_times": ["melt and quench of 2 cells with the learned potential PET-MAD, 64 runs (164 atoms): 2,029 to 5,369 s each on 4 vCPUs (AMD EPYC, Intel Xeon).", "r²SCAN relaxation, 127 runs (164 atoms): 110 to 740 s each on 16 vCPUs (AMD EPYC, Intel Xeon).", "HSE06 single point, 4 runs (164 atoms): 589 to 679 s each on 16 vCPUs (AMD EPYC)."]}